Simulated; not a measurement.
{"title": "A matched pair for the selective deposition of Ru: Ru(acac)₂(CO)₂, with no inhibitor, on oxidised Cu and on SiO₂", "precursor": "Ru(acac)₂(CO)₂ [bis(acetylacetonato)dicarbonylruthenium]", "co-reactant": "H₂ [hydrogen]", "series": ["Selective deposition: Ru(acac)₂(CO)₂ [bis(acetylacetonato)dicarbonylruthenium], with no inhibitor, on two surfaces. The first is each member in turn, and the second is amorphous SiO₂ with 4.1 OH per nm²", "Selective deposition: each precursor, with no inhibitor, on two surfaces. The first is Cu₂O(100) with 5.6 bridging OH per nm² (a model of copper's native oxide), and the second is amorphous SiO₂ with 4.1 OH per nm²"], "method": "Plane-wave PAW DFT, on periodic slabs. Learned potentials quenched any glass and proposed the poses and paths, and r²SCAN+rVV10 refined the lowest, so it gives the structures, bond lengths and charges. The other functionals' energies are single points on those structures, with hybrids only where the slab has a gap. A lower pose or path may exist, and only a few sorts of first reaction were searched.", "known_errors": "Such calculations failed our test of whether they predict a measured selectivity. A kinetic rule, which we fixed beforehand, turned their energies into a call of growth on one surface, on the other, or with no selectivity. It was right for 22 of 50 published cases (44%), where always saying “no selectivity” is right for 25. Of the 25 selective cases it got 6 and had 3 backwards, and it called 9 of the other 25 selective. Where all the functionals agreed it was right for 19 of 38. On 24 further cases it got 11, as does that same guess. This tests the slabs, the energies and that rule together, and says nothing of any one energy's accuracy. The simpler comparisons of rates that are given here weren't tested themselves, and neither they nor the methods' agreement should be read as a forecast of whether or where a film grows. Each surface is one small, ideal patch, which is taken to stay as it is. A rate is that of the most reactive site that was found, however scarce, so a face with few such sites can seem as reactive as one with many. Steps, grain boundaries, dirt, later reactions, the precursor's decomposition in the gas and the growth of nuclei are left out, so a ratio of first steps' rates isn't a film's selectivity. This method's transition states missed our check against measurements: r²SCAN+rVV10 put 18 of 19, mostly of small molecules on silicon and metals, lower against the gas than experiments do, and was off by 0.38 eV on average (76% of their mean size, or 3.7 decades in a rate at 250 °C), and rev-vdW-DF2 by 0.30 eV (59%). A second check judged r²SCAN+rVV10's mean errors by pass marks that we fixed beforehand. Its measurements are mostly of small molecules, and its desorptions mostly of weakly bound ones, near 200 K. The 55 free-energy barriers to desorption from metals were 22% off, mostly too high, which passes, but is no better than guessing one value for all (rev-vdW-DF2 was 30% off, mostly too low, and misses). Without Au and Ag r²SCAN+rVV10's error is 32%, which would miss. The 31 on bare oxides and graphite were 18% off, which passes (rev-vdW-DF2 was 29% off, and misses). The 20 prefactors of desorption were 1.5 decades off, mostly too high, which only just passes, but is no better than guessing one value for all. The 16 free-energy barriers to a first reaction on metals were 26% off, mostly too low, which misses (rev-vdW-DF2 was 26% off, mostly too low, and misses). The 14 free-energy barriers to a layer's decomposition on metals were 51% off, mostly too high, which misses, and is no better than guessing one value for all (rev-vdW-DF2 was 50% off, and misses). The worst was four times too high, in a perfect layer that left its fragments no free site, and 3 more layers gave no value. The 10 chances that a precursor reacts at a collision were 4.2 decades off, too high in 8, which misses, and is no better than guessing one value for all (rev-vdW-DF2 was 4.0 decades off, too high in 8, and misses). About half of those references are our estimates from the dose that saturates a face, whereas the calculation is for its best site. The 12 chances that H₂ or CH₄ reacts at a collision with a metal were 1.6 decades off, too high in 12, which passes (rev-vdW-DF2 was 1.0 decades off, too high in 10, and passes). The 43 full layers' densities were 27% off, which misses. On metals the outcome was right for 42 of 43 molecules that react on heating, and 18 of 27 that leave whole, which misses. Another 5 of its slowest cases hadn't ended. No rate was checked for a precursor of Mo, Ru or Hf, on a native oxide, or for any precursor on a layer. The SiO₂ slab isn't in its lowest form. The values here count from the slab as it was prepared, unless they say otherwise.", "definitions": "Energies are electronic ones, in eV, with no zero-point term. A binding energy, a top and a reaction energy count from the surface and the molecule apart, and are negative where they lie lower. A reaction's top is its highest saddle, or what stands in for one, and its products may lie higher still. Its barrier is that top above the whole molecule's bound state, as it's given. No barrier was searched between that state and the gas or a path's start, so the desorption barrier is taken as the binding's size. A reaction's values are those of the site where its path was followed, and its product may lie lower at another. A table of the fastest reaction's rates takes each method's own fastest at each temperature. A star marks what is bound to the surface, and ·H a molecule or ligand that has taken up a hydrogen.", "rates": {"about": "Rates are by transition-state theory, from each named method's energies on r²SCAN+rVV10's structures, with a value for each temperature. The spread is the range of the methods' logarithms. rev-vdW-DF2 and optB88-vdW are close kin, so their agreement shows little. Gases are ideal, with their translation, rigid rotation, symmetry number and spin. Calculated vibrations are r²SCAN+rVV10's harmonic ones, of the whole molecule and of the surface's light atoms that it engages. A small imaginary one counts as real, and any under 50 cm⁻¹ is raised to that. Estimated vibrations come from a rule of ours, which turns a gas's rigid motions into soft vibrations and is fitted to calculated ones, so their prefactors are only typical ones. On 919 calculated states, most of them outside that fit, it misses the free energy's thermal part by 12% on average (about 13-fold in a rate at 280 °C), and by far more with bulky ligands, so it's shifted to match a like calculated state where there is one. Every site is taken to cover 0.2 nm², to match the calculated one, to ignore its neighbours and to trap each molecule that strikes it while it's empty. Desorption follows from that by detailed balance. “At once” marks a constant over kT/h, about 10¹³ s⁻¹, where this theory fails and no spread is given. A reaction's rate is how fast an unreacted site is converted for good, if that were its only reaction. A product can fall back until its by-product leaves, or until a further step uses it up, which is assumed to take a second. Only the time that a site spends unreacted is counted, so a rate can exceed that step's. The rate includes the wait for a molecule, so it can't exceed the collisions, and methods that all reach that limit may still differ on the barrier. Tunnelling, other conformers and a weakly bound molecule's free gliding are left out, so the spread isn't the whole error. These are single steps on an ideal face, and not rates of growth.", "celsius": [150, 250, 350], "pressures_Pa": {"precursor": 10, "co-reactant": 100}}, "surfaces": {"oxidised Cu": {"is": "Cu₂O(100) with 5.6 bridging OH per nm² (a model of copper's native oxide)", "note": "A real native oxide is disordered, can have Cu(II) at its top, and has the metal beneath it. This slab has none of those, and no Cu that lacks a bond.", "slab's_band_edges_from_the_vacuum_eV": {"r²SCAN+rVV10": {"highest_filled": -4.16, "lowest_empty": -3.0}, "HSE06-D3(BJ)": {"highest_filled": -4.9, "lowest_empty": -2.51}}}, "SiO₂": {"is": "amorphous SiO₂ with 4.1 OH per nm²", "note": "This is one patch of 1.5 nm² of one glass, whose sites differ from each other and from other patches'. It has strained small rings, and hollows about 5 Å deep.", "slab's_band_edges_from_the_vacuum_eV": {"r²SCAN+rVV10": {"highest_filled": -8.15, "lowest_empty": -1.93}, "HSE06-D3(BJ)": {"highest_filled": -9.09, "lowest_empty": -1.75}}}}, "precursor_on_the_clean_surfaces": {"oxidised Cu": {"cell": "1.43 nm², 120 atoms before the gas, 1×1 k-points and 540 eV", "doubts": ["Some of these results are doubtful; see the notes after them."], "whole_molecule": {"held_by": "3 hydrogen bonds between its O and the face's H", "shortest_distances_Å": {"its O to the face's H": 1.93}, "bader_charge_of_the_bound_molecule_e": -0.03, "binding_energy_eV": {"r²SCAN+rVV10": -1.13, "rev-vdW-DF2": -0.86, "optB88-vdW": -1.15, "HSE06-D3(BJ)": -1.2, "spread": "0.34 eV (30%)"}, "vibrations": "calculated", "desorption": {"log10_prefactor_per_second_at_250_C": 19.2, "log10_rate_constant_per_second": {"r²SCAN+rVV10": [6.9, 9.2, 10.8], "rev-vdW-DF2": [10.2, 11.9, 13.1], "optB88-vdW": [6.6, 9.1, 10.7], "HSE06-D3(BJ)": [6.1, 8.6, 10.3], "spread": [4.1, 3.3, 2.8]}}}, "fastest_reaction_by_r²SCAN+rVV10_at_250_C": {"equation": "O–H* + Ru(acac)₂(CO)₂ → O–Ru(acac)(CO)₂* + Hacac", "doubts": ["Some of these results are doubtful; see the notes after them."], "sort": "exchange of its acac with the face's O–H", "lengths_at_its_top_Å": {"O–H, parting": 0.97, "H–O, forming": 2.82, "Ru–O, forming": 2.53}, "barrier_eV": {"r²SCAN+rVV10": 1.2, "rev-vdW-DF2": 1.23, "optB88-vdW": 1.17, "HSE06-D3(BJ)": 1.08, "spread": "0.15 eV (12%)"}, "top_eV": {"r²SCAN+rVV10": 0.06, "rev-vdW-DF2": 0.37, "optB88-vdW": 0.01, "HSE06-D3(BJ)": -0.12, "spread": "0.49 eV"}, "reaction_energy_with_the_by_product_in_the_gas_eV": {"r²SCAN+rVV10": 0.5, "rev-vdW-DF2": 0.66, "optB88-vdW": 0.52, "HSE06-D3(BJ)": 0.57, "spread": "0.16 eV (32%)"}, "desorption_barrier_of_the_by_product_eV": {"r²SCAN+rVV10": 1.41, "rev-vdW-DF2": 1.19, "optB88-vdW": 1.43, "HSE06-D3(BJ)": 1.37, "spread": "0.24 eV (17%)"}, "vibrations": "calculated", "log10_prefactor_per_second_at_250_C": 11.5, "notes_on_the_results": {"doubts": ["An approximate top stands in for its transition state, so its rate is rough.", "Its saddle is DFT's version of a proposed path's top, and wasn't joined to the reactants and the product, so a higher one may lie on the way."]}}, "log10_rate_of_the_fastest_reaction_per_site_per_second": {"r²SCAN+rVV10": [-5.2, -5.0, -4.8], "rev-vdW-DF2": [-8.9, -8.0, -7.3], "optB88-vdW": [-4.7, -4.5, -4.4], "HSE06-D3(BJ)": [-3.9, -3.4, -3.4], "spread": [5.0, 4.6, 3.9]}, "other_reactions": [{"equation": "Ru(acac)₂(CO)₂ → Ru(acac)(CO)₂* + acac*", "doubts": ["Some of these results are doubtful; see the notes after them."], "r²SCAN+rVV10": {"top_eV": 0.07, "reaction_energy_eV": -0.39}, "notes_on_the_results": {"doubts": ["At 250 °C its product mostly falls back.", "Another proposed path, which might be lower, came to nothing in DFT."]}}, {"equation": "Ru(acac)₂(CO)₂ → Ru(acac)₂(CO)* + CO", "r²SCAN+rVV10": {"top_eV": 0.43, "reaction_energy_with_the_by_product_in_the_gas_eV": 0.14}}], "notes_on_the_results": {"doubts": ["D3's coefficients for Ru switch near these structures, by a step of about 0.13 eV for each such atom, so HSE06-D3(BJ)'s values are less sure."]}}, "SiO₂": {"cell": "1.45 nm², 101 atoms before the gas, 1×1 k-points and 540 eV", "doubts": ["Some of these results are doubtful; see the notes after them."], "whole_molecule": {"held_by": "2 hydrogen bonds between its O and the face's H", "shortest_distances_Å": {"its O to the face's H": 1.76}, "bader_charge_of_the_bound_molecule_e": 0.08, "binding_energy_eV": {"r²SCAN+rVV10": -1.33, "rev-vdW-DF2": -1.21, "optB88-vdW": -1.55, "HSE06-D3(BJ)": -1.38, "ωB97M-V": -1.39, "spread": "0.34 eV (26%)"}, "vibrations": "calculated", "desorption": {"log10_prefactor_per_second_at_250_C": 20.5, "log10_rate_constant_per_second": {"r²SCAN+rVV10": [5.7, 8.6, 10.5], "rev-vdW-DF2": [7.1, 9.7, 11.4], "optB88-vdW": [3.1, 6.4, 8.7], "HSE06-D3(BJ)": [5.1, 8.1, 10.0], "ωB97M-V": [5.0, 8.0, 10.0], "spread": [4.0, 3.3, 2.7]}}}, "fastest_reaction_by_r²SCAN+rVV10_at_250_C": {"equation": "O–H* + Ru(acac)₂(CO)₂ → O–Ru(acac)(CO)₂* + Hacac", "doubts": ["Its top is the highest structure on the lowest way through all that DFT's search calculated, and may be no true saddle.", "Its rate, and any one energy for its whole equation, let the by-product leave as the product takes its settled form, which has more bonds to the face. No barrier to that was searched for, so the rate is an upper limit.", "Some of these results are doubtful; see the notes after them."], "sort": "exchange of its acac with the face's O–H", "lengths_at_its_top_Å": {"O–H, parting": 1.04, "H–O, forming": 1.41, "Ru–O, forming": 2.68}, "barrier_eV": {"r²SCAN+rVV10": 1.12, "rev-vdW-DF2": 1.08, "optB88-vdW": 1.03, "HSE06-D3(BJ)": 0.98, "ωB97M-V": 1.16, "spread": "0.18 eV (16%)"}, "top_eV": {"r²SCAN+rVV10": -0.21, "rev-vdW-DF2": -0.13, "optB88-vdW": -0.52, "HSE06-D3(BJ)": -0.4, "ωB97M-V": -0.23, "spread": "0.39 eV (186%)"}, "reaction_energy_with_the_by_product_in_the_gas_eV": {"r²SCAN+rVV10": 0.19, "rev-vdW-DF2": 0.26, "optB88-vdW": 0.15, "HSE06-D3(BJ)": 0.15, "ωB97M-V": 0.14, "spread": "0.12 eV (63%)"}, "vibrations": "calculated", "log10_prefactor_per_second_at_250_C": 12.5, "notes_on_the_results": {"doubts": ["An approximate top stands in for its transition state, so its rate is rough.", "On its path the molecule comes near its periodic image, so the values include that contact."]}}, "log10_rate_of_the_fastest_reaction_per_site_per_second": {"r²SCAN+rVV10": [-1.8, -2.2, -2.5], "rev-vdW-DF2": [-2.7, -3.0, -3.1], "optB88-vdW": [0.0, 0.7, 0.0], "HSE06-D3(BJ)": [0.3, -0.4, -1.0], "ωB97M-V": [-1.6, -2.0, -2.4], "spread": [3.0, 3.7, 3.1]}, "other_reactions": [{"equation": "Ru(acac)₂(CO)₂ → Ru(acac)₂(CO)* + CO", "r²SCAN+rVV10": {"top_eV": 0.81, "reaction_energy_with_the_by_product_in_the_gas_eV": 0.46}}], "notes_on_the_results": {"doubts": ["D3's coefficients for Ru switch near these structures, by a step of about 0.09 eV for each such atom, so HSE06-D3(BJ)'s values are less sure."]}}}, "co_reactant_on_the_clean_surface": {"oxidised Cu": {"cell": "1.43 nm², 120 atoms before the gas, 1×1 k-points and 540 eV", "whole_molecule": {"held_by": "no bond or hydrogen bond, going by distances", "shortest_distances_Å": {"its H to the face's Cu": 3.04}, "bader_charge_of_the_bound_molecule_e": -0.01, "binding_energy_eV": {"r²SCAN+rVV10": -0.09, "rev-vdW-DF2": -0.07, "optB88-vdW": -0.09, "HSE06-D3(BJ)": -0.1, "spread": "0.03 eV"}, "vibrations": "calculated", "desorption": {"log10_prefactor_per_second_at_250_C": 12.2, "log10_rate_constant_per_second": {"r²SCAN+rVV10": [12.2, 12.3, 12.2], "rev-vdW-DF2": [12.5, 12.4, 12.4], "optB88-vdW": [12.2, 12.2, 12.2], "HSE06-D3(BJ)": [12.1, 12.1, 12.1], "spread": [0.4, 0.3, 0.3]}}}, "fastest_reaction_by_r²SCAN+rVV10_at_250_C": {"equation": "OH* + H₂ → H* + H₂O", "sort": "condensation of its H–H with the face's O–H group", "lengths_at_its_top_Å": {"H–H, parting": 0.88, "H–O, forming": 1.52, "Cu–H, forming": 1.6}, "barrier_eV": {"r²SCAN+rVV10": 1.02, "rev-vdW-DF2": 1.06, "optB88-vdW": 1.12, "HSE06-D3(BJ)": 1.07, "spread": "0.10 eV (10%)"}, "reaction_energy_with_the_by_product_in_the_gas_eV": {"r²SCAN+rVV10": 0.1, "rev-vdW-DF2": 0.08, "optB88-vdW": 0.18, "HSE06-D3(BJ)": 0.02, "spread": "0.16 eV (160%)"}, "desorption_barrier_of_the_by_product_eV": "The products lie under 0.1 eV higher apart than where the path ended, which may be a strained state.", "vibrations": "calculated", "log10_prefactor_per_second_at_250_C": 10.5}, "log10_rate_of_the_fastest_reaction_per_site_per_second": {"r²SCAN+rVV10": [-7.4, -5.2, -3.7], "rev-vdW-DF2": [-8.1, -5.8, -4.2], "optB88-vdW": [-8.5, -6.1, -4.4], "HSE06-D3(BJ)": [-7.8, -5.5, -4.0], "spread": [1.1, 0.9, 0.7]}, "other_reactions": [{"equation": "H₂ → H* + H*", "doubts": ["Some of these results are doubtful; see the notes after them."], "notes_on_the_results": {"doubts": ["At 250 °C its product mostly falls back.", "A stretch of its way has no located saddle, and a higher one may lie there.", "A path with a saddle 0.29 eV lower was passed over, for its poorer product or its other stages."]}}]}}, "co_reactant_on_what_the_precursor_leaves_at_250_C": {"oxidised Cu": {"the_fragment": "It's the product of O–H* + Ru(acac)₂(CO)₂ → O–Ru(acac)(CO)₂* + Hacac. The fragment is taken as given. By r²SCAN+rVV10 at 250 °C and 10 Pa it forms at 10^-5.0 s⁻¹ for each site. That first reaction has doubts of its own. An atom that is called the face's may be the fragment's.", "cell": "1.43 nm², 138 atoms before the gas, 1×1 k-points and 540 eV", "doubts": ["Some of these results are doubtful; see the notes after them."], "whole_molecule": {"held_by": "2 bonds between its H and the face's Ru", "shortest_distances_Å": {"its H to the face's Ru": 1.74}, "its_most_stretched_bond": "H–H, by 14%", "bader_charge_of_the_bound_molecule_e": 0.04, "binding_energy_eV": {"r²SCAN+rVV10": -0.43, "rev-vdW-DF2": -0.53, "optB88-vdW": -0.52, "HSE06-D3(BJ)": -0.96, "spread": "0.53 eV (123%)"}, "vibrations": "calculated", "desorption": {"log10_prefactor_per_second_at_250_C": 15.5, "log10_rate_constant_per_second": {"r²SCAN+rVV10": [11.6, 12.4, 12.9], "rev-vdW-DF2": [10.5, 11.5, 12.1], "optB88-vdW": [10.5, 11.5, 12.1], "HSE06-D3(BJ)": [5.3, 7.3, 8.6], "spread": [6.3, 5.1, 4.3]}}}, "fastest_reaction_by_r²SCAN+rVV10_at_250_C": {"equation": "Ru(acac)(CO)₂* + H₂ → RuH(CO)₂* + Hacac", "doubts": ["Its top is the highest structure on the lowest way through all that DFT's search calculated, and may be no true saddle.", "Some of these results are doubtful; see the notes after them."], "sort": "transfer of its hydrogen to the fragment's acac", "lengths_at_its_top_Å": {"H–H, parting": 1.11, "H–O, forming": 1.23, "Ru–H, forming": 1.7}, "barrier_eV": {"r²SCAN+rVV10": 1.04, "rev-vdW-DF2": 1.02, "optB88-vdW": 1.06, "HSE06-D3(BJ)": 1.09, "spread": "0.07 eV (7%)"}, "top_eV": {"r²SCAN+rVV10": 0.61, "rev-vdW-DF2": 0.49, "optB88-vdW": 0.53, "HSE06-D3(BJ)": 0.12, "spread": "0.49 eV (80%)"}, "reaction_energy_with_the_by_product_in_the_gas_eV": {"r²SCAN+rVV10": 0.36, "rev-vdW-DF2": 0.09, "optB88-vdW": 0.35, "HSE06-D3(BJ)": -0.11, "spread": "0.47 eV (131%)"}, "the_same_with_the_product_settled_to_a_lower_form_which_the_rates_do_not_use_eV": {"r²SCAN+rVV10": 0.25, "rev-vdW-DF2": -0.01, "optB88-vdW": 0.24, "HSE06-D3(BJ)": -0.25, "spread": "0.50 eV (200%)"}, "desorption_barrier_of_the_by_product_eV": {"r²SCAN+rVV10": 1.06, "rev-vdW-DF2": 0.82, "optB88-vdW": 1.06, "HSE06-D3(BJ)": 1.14, "spread": "0.32 eV (30%)"}, "vibrations": "calculated", "log10_prefactor_per_second_at_250_C": 12.9, "notes_on_the_results": {"doubts": ["An approximate top stands in for its transition state, so its rate is rough.", "A stretch of that way, between two like minima, has no located saddle, and a higher one may lie there.", "Bonds changed as its surface was relaxed, so that may differ from its description."]}}, "log10_rate_of_the_fastest_reaction_per_site_per_second": {"r²SCAN+rVV10": [-4.2, -2.7, -1.7], "rev-vdW-DF2": [-2.7, -1.6, -0.8], "optB88-vdW": [-3.2, -1.9, -1.1], "HSE06-D3(BJ)": [0.7, 2.0, 2.2], "spread": [4.9, 4.7, 3.9]}, "notes_on_the_results": {"doubts": ["D3's coefficients for Ru switch near these structures, by a step of about 0.14 eV for each such atom, so HSE06-D3(BJ)'s values are less sure."]}}, "SiO₂": {"the_fragment": "It's the product of O–H* + Ru(acac)₂(CO)₂ → O–Ru(acac)(CO)₂* + Hacac. The fragment is taken as given. By r²SCAN+rVV10 at 250 °C and 10 Pa it forms at 10^-2.2 s⁻¹ for each site. That first reaction has doubts of its own. An atom that is called the face's may be the fragment's.", "cell": "1.45 nm², 119 atoms before the gas, 1×1 k-points and 540 eV", "doubts": ["Some of these results are doubtful; see the notes after them."], "whole_molecule": {"held_by": "2 bonds between its H and the face's Ru", "shortest_distances_Å": {"its H to the face's Ru": 1.74}, "its_most_stretched_bond": "H–H, by 13%", "bader_charge_of_the_bound_molecule_e": 0.06, "binding_energy_eV": {"r²SCAN+rVV10": -0.4, "rev-vdW-DF2": -0.38, "optB88-vdW": -0.48, "HSE06-D3(BJ)": -0.61, "ωB97M-V": -0.5, "spread": "0.23 eV (58%)"}, "vibrations": "calculated"}, "fastest_reaction_by_r²SCAN+rVV10_at_250_C": {"equation": "Ru(acac)(CO)₂* + H₂ → RuH(CO)₂* + Hacac", "doubts": ["Its top is the highest structure on the lowest way through all that DFT's search calculated, and may be no true saddle.", "Some of these results are doubtful; see the notes after them."], "sort": "transfer of its hydrogen to the fragment's acac", "lengths_at_its_top_Å": {"H–H, parting": 1.12, "H–O, forming": 1.25, "Ru–H, forming": 1.67}, "barrier_eV": {"r²SCAN+rVV10": 0.87, "rev-vdW-DF2": 0.82, "optB88-vdW": 0.88, "HSE06-D3(BJ)": 0.85, "ωB97M-V": 0.98, "spread": "0.16 eV (18%)"}, "top_eV": {"r²SCAN+rVV10": 0.47, "rev-vdW-DF2": 0.44, "optB88-vdW": 0.4, "HSE06-D3(BJ)": 0.23, "ωB97M-V": 0.48, "spread": "0.25 eV (53%)"}, "reaction_energy_with_the_by_product_in_the_gas_eV": {"r²SCAN+rVV10": 0.74, "rev-vdW-DF2": 0.67, "optB88-vdW": 0.89, "HSE06-D3(BJ)": 0.42, "ωB97M-V": 0.73, "spread": "0.47 eV (64%)"}, "desorption_barrier_of_the_by_product_eV": {"r²SCAN+rVV10": 1.38, "rev-vdW-DF2": 1.3, "optB88-vdW": 1.55, "HSE06-D3(BJ)": 1.33, "ωB97M-V": 1.43, "spread": "0.25 eV (18%)"}, "vibrations": "calculated", "log10_prefactor_per_second_at_250_C": 12.9, "notes_on_the_results": {"doubts": ["An approximate top stands in for its transition state, so its rate is rough."]}}, "log10_rate_of_the_fastest_reaction_per_site_per_second": {"r²SCAN+rVV10": [-2.6, -1.4, -0.6], "rev-vdW-DF2": [-2.2, -1.1, -0.4], "optB88-vdW": [-2.2, -0.8, 0.0], "HSE06-D3(BJ)": [0.3, 0.9, 1.3], "ωB97M-V": [-2.6, -1.5, -0.7], "spread": [2.9, 2.4, 2.0]}, "notes_on_the_results": {"doubts": ["The face has rearranged under the bound molecule, in that 1 of its Ru–O bonds parted. The binding includes that, and no barrier to it was searched for.", "D3's coefficients for Ru switch near these structures, by a step of about 0.09 eV for each such atom, so HSE06-D3(BJ)'s values are less sure."]}}}, "comparison": {"about": "These are calculated steps on ideal slabs, and no forecast of whether or where a film grows, even where the methods agree. A rule that we built on such steps called 22 of 50 published cases of selective deposition rightly (44%), where always saying “no selectivity” gets 25. What follows comes from the same states as the rates above. The precursor's uptake is how often an empty site gains it for at least a second. Where the bound molecule stays that long, every collision is assumed to count, less any that a calculated saddle before that state turns back. Otherwise it's the collisions times the chance of its likeliest reaction that leaves its central atom there. It has a range where a product can fall back or carry that atom off, or where the whole molecule, if it ignored its neighbours, would fill most sites but leaves within a second, as the further step that uses that state up takes a second or no time. Where r²SCAN+rVV10 has a by-product leave within that second, its calculated exit is the further step, and gives no range.", "log10_of_the_precursor's_uptake_on_oxidised Cu_over_that_on_SiO₂": {"r²SCAN+rVV10": [-3.5, -2.8, -2.3], "rev-vdW-DF2": [-6.2, -5.0, -4.2], "optB88-vdW": ["-8.8 to -5.8", -5.2, -4.4], "HSE06-D3(BJ)": [-4.3, -3.0, -2.4], "spread": [5.3, 2.4, 2.1]}, "at_250_C": "By r²SCAN+rVV10, on oxidised Cu the precursor is taken up by reacting (O–H* + Ru(acac)₂(CO)₂ → O–Ru(acac)(CO)₂* + Hacac), at very roughly 10^-5 s⁻¹. On oxidised Cu the top is approximate, so the rate is rough. On oxidised Cu part of that reaction's way has no calculated top, so the rate may be too high. On SiO₂ the precursor is taken up by reacting (O–H* + Ru(acac)₂(CO)₂ → O–Ru(acac)(CO)₂* + Hacac), at very roughly 10^-2 s⁻¹. On SiO₂ the top is approximate, so the rate is rough. On SiO₂ part of that reaction's way has no calculated top, so the rate may be too high. Its calculated uptake is at least tenfold faster on SiO₂ by all 4 methods."}, "run_times": {"about": "Measured hours of all the calculations that this pair draws on, most of which other records share. A card is a GPU.", "programs": ["dft", "dft", "PET-MAD-S 1.6.0", "dft-python", "simple-dftd3 1.7"], "r²SCAN+rVV10": {"core_hours": 912.8, "card_hours": 0.21}, "rev-vdW-DF2": {"core_hours": 39.22}, "optB88-vdW": {"core_hours": 37.97}, "HSE06-D3(BJ)": {"core_hours": 199.17, "card_hours": 0.07}, "ωB97M-V": {"core_hours": 306.86, "card_hours": 0.01}, "searches, and other runs": {"core_hours": 342.33, "card_hours": 0.31}}}